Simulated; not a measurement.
{"formula": "Zr6Pd7Al16", "space_group": "Fm-3m", "property": "relaxed structure and formation energy", "method": {"name": "r²SCAN", "program": "dft", "known_error": "On alloys and other crystals with few anions or none in our tests, it missed measured formation enthalpies by 0.05 eV per atom and volumes by 1.5% on average."}, "notes": ["A learned potential took the relaxation's first steps, and DFT finished it. No distortion of lower symmetry was looked for, except any that an order of spins or orbitals brings, so the crystal may be unstable against one.", "The hull is built from a list of measured and predicted phases of these elements, in the same method. Most of those were relaxed by a learned potential and then loosely by DFT, which in a few left the potential's cell as it was.", "In our tests the cohesive energies of 22 transition metals missed by 0.4 eV per atom on average, and a compound carries its elements' errors in proportion.", "The states at the Fermi level are averaged over about 0.1 eV.", "A label such as Pd1 counts that element's sites, in the structure's order.", "Our list of phases has no other structure of this formula, so none was compared."], "structure": {"cell": {"a": 12.368}, "sites": [["Zr", "24e", 0.3126, 0, 0], ["Pd", "4a", 0, 0, 0], ["Pd", "24d", 0, 0.25, 0.25], ["Al", "32f", 0.1203, 0.1203, 0.1203], ["Al", "32f", 0.3334, 0.3334, 0.3334]], "relaxed_in": "r²SCAN", "before_relaxation": {"source": "a calculated one from the Materials Project", "space_group": "Fm-3m", "cell": {"a": 12.443}, "sites": [["Zr", "24e", 0.3131, 0, 0], ["Pd", "4a", 0, 0, 0], ["Pd", "24d", 0, 0.25, 0.25], ["Al", "32f", 0.1205, 0.1205, 0.1205], ["Al", "32f", 0.3343, 0.3343, 0.3343]]}}, "values": {"formation_energy_eV_per_atom": -0.799, "energy_above_hull_meV_per_atom": 0, "cohesive_energy_eV_per_atom": 4.95, "band_gap_eV": 0.0, "states_at_fermi_level_per_eV_per_atom": 0.26, "unenhanced_sommerfeld_coefficient_mJ_per_K2_per_mol_of_atoms": 0.61, "density_g_per_cm3": 6.05, "volume_Å3_per_atom": 16.31, "magnetic_order": "none", "dimensions_of_bonding": 3, "is_polar": false, "nearest_neighbours_Å": {"Pd–Al": 2.52, "Zr–Al": 2.92}, "neighbours": {"Zr": "8 Al (4 at 2.92 and 4 at 3.18 Å), 4 Pd at 3.19 Å and 4 Zr at 3.28 Å", "Pd1": "8 Al at 2.58 Å [cube]", "Pd2": "8 Al (4 at 2.52 and 4 at 2.71 Å) and 4 Zr at 3.19 Å [icosahedron]", "Al1": "4 Pd (1 at 2.58 and 3 at 2.71 Å), 6 Al (3 at 2.76 and 3 at 2.98 Å) and 3 Zr at 3.18 Å", "Al2": "3 Pd at 2.52 Å, 6 Al (3 at 2.76 and 3 at 2.92 Å) and 3 Zr at 2.92 Å [icosahedron]"}, "lowest_mixture_of_other_formulas": [{"formula": "Zr3Pd2Al7", "space_group": "R-3m", "share_of_atoms": 0.621, "formation_energy_eV_per_atom": -0.725, "structure_is_from": "Alexandria"}, {"formula": "PdAl", "space_group": "P2_13", "share_of_atoms": 0.224, "formation_energy_eV_per_atom": -0.926, "structure_is_from": "the Materials Project"}, {"formula": "Zr2PdAl3", "space_group": "P6_3/mmc", "share_of_atoms": 0.155, "formation_energy_eV_per_atom": -0.757, "structure_is_by_analogy": true}], "energy_above_that_mixture_meV_per_atom": -25}, "notes_on_the_results": {"notes": ["The formation energy is relative to ω-Zr (lower in r²SCAN than its usual form), fcc Pd (ferromagnetic in r²SCAN, unlike the real metal; the moments lower it by about 10 meV per atom) and fcc Al.", "The relaxed crystal is itself among the listed phases, one from the Materials Project, and the Materials Project or the COD lists a sample in its space group.", "No lower state came from starting with parallel or opposed spins."]}, "run_times": {"relaxation_and_ground_state": ["The learned potential PET-MAD, first guess at the structure, which DFT may not use (29 atoms): 13 s on 4 vCPUs (AMD EPYC).", "r²SCAN single point, 5 runs (29 atoms): from 12 s (4×4×4 k-mesh, light settings) to 56 s (3×3×3 k-mesh, spin-polarised) on 4 vCPUs (AMD EPYC), summing to 3.1 min.", "r²SCAN single point, 6 runs: from 5 s (29 atoms, 6×6×6 k-mesh) to 1.7 min (29 atoms, 4×4×4 k-mesh, spin-polarised, light settings) on 16 vCPUs, summing to 4.8 min.", "r²SCAN relaxation (29 atoms, 5×5×5 k-mesh, 5 steps): 19 s on 16 vCPUs (AMD EPYC).", "r²SCAN single point with band energies (29 atoms, 5×5×5 k-mesh, bands at 32 k-points): 8 s on 16 vCPUs (AMD EPYC).", "Together these used 98 vCPU-minutes."]}}